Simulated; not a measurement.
{"formula": "Mg2In3Sn3", "space_group": "Pmmm", "property": "surface energy and work function", "of": {"face": "(0 0 1)", "termination": "half a plane of Sn, with MgIn at 2.22 Å beneath it as cut"}, "method": {"name": "r²SCAN on a slab", "program": "dft", "known_error": "In our r²SCAN tests, work functions were 0.2 eV too low on average and up to 0.7 (37 faces of 16 crystals), and five elements' mean surface energies within 21% of measurement; compounds' are untested."}, "notes": ["The surface stress is rough: in our test on one face of a metal, it went from 0.8 to 1.9 N/m with the mesh and the thickness.", "The cut leaves half of one plane on each side, and a face that ends in a whole plane can have very different values.", "The cut breaks 17.7 In–Sn (3.16 to 3.37 Å), 17.7 Mg–Sn (3.15 to 3.36 Å) and 8.8 Sn–Sn (3.38 Å) bonds per nm², for the two new faces together.", "The slab is bare and stoichiometric. A learned potential (PET-OMat) chose its cut and starting positions, from which r²SCAN relaxed it. A reconstruction may have been missed, and no other thickness was tried.", "The values leave out spin–orbit coupling.", "The remaining notes are on the crystal's structure and ground state.", "r²SCAN puts grey tin, the reference for Sn, about 0.1 eV per atom too far below white tin, the metal (against the real difference in Mehl et al., arXiv:2010.07168). So a metal's formation energy can be about 0.1 eV too high for each Sn atom, as our fit to measured intermetallics also finds, with a wide scatter. That changes its energy above the hull only where elemental Sn is a competing phase."], "structure": {"cell": {"a": 4.48, "b": 5.054, "c": 8.83}, "sites": [["Mg", "2q", 0, 0, 0.2495], ["In", "1e", 0, 0.5, 0], ["In", "2t", 0.5, 0.5, 0.2479], ["Sn", "1b", 0.5, 0, 0], ["Sn", "1d", 0.5, 0, 0.5], ["Sn", "1g", 0, 0.5, 0.5]], "relaxed_in": "r²SCAN", "starting_structure": "a calculated one from the Alexandria database", "slab": {"atoms": 32, "thickness_A": 17.7, "surface_cell": {"a": 5.05, "b": 8.96, "gamma": 90.0}}}, "values": {"surface_energy_J_per_m2": 0.48, "work_function_eV": 4.24, "tensile_surface_stress_averaged_over_directions_N_per_m": 1.4, "outer_atoms_move_out_from_slab_middle_A": {"Sn": -0.08}}, "ground_state": {"method": "r²SCAN", "program": "dft", "energy_above_hull_meV_per_atom": 106, "magnetic_order": "none"}, "notes_on_the_results": {"notes": ["Another cut of this face gives 0.52 J/m², as the mean of its two sides.", "Another cut of this face gives 0.53 J/m², as the mean of its two sides."]}, "run_times": {"this_property": ["The learned potential PET-OMat, first guess at the structure, which DFT may not use (8 atoms): 13 s on 4 vCPUs (AMD EPYC).", "The learned potential PET-OMat, screening and relaxations of candidate slabs, 3 runs (at most 112 atoms): from 20 s (1 face) to 3.1 min (12 faces) on 16 vCPUs (AMD EPYC), summing to 4.0 min.", "r²SCAN relaxation in a fixed cell, 6 runs (cell with vacuum): from 15 s (16 atoms, 72 k-points, 4 steps) to 2.1 min (40 atoms, 24 k-points, 7 steps) on 16 vCPUs, summing to 6.3 min.", "r²SCAN single point, 10 runs: from 8 s (8 atoms, 1,183 k-points) to 2.0 min (40 atoms, 40 k-points, cell with vacuum) on 16 vCPUs, summing to 8.2 min.", "Together these used 4.9 vCPU-hours.", "These runs were for 6 cuts of its faces together."]}}